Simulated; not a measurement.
{"series": "Permittivity and gap: perovskite ATiO₃ with 2 Na for A and 1 O vacancy in 8 formula units, in the lowest arrangement found, stress-free", "what_changes": "A", "about": "These values are gathered from the members' own records, and the series may have further members that aren't given here. A pair of members is compared in the methods that have both. The methods disagree on it if two put it in opposite orders, each by more than any stated margin, and it's otherwise too close to tell if one is within that margin. Signs are counted likewise. A percentage is null where the mean size is within the margin. Agreement between methods doesn't show that they're right.", "quantities": [{"quantity": "1000 over the mean static permittivity", "methods_and_checks": [{"for": ["Ba"], "about": "DFT in VASP at 0 K, in small ordered cells, from structures that the learned potential PET-MAD proposed. Each functional has its own relaxations. A ferroelectric cell's permittivity is that of one frozen domain. So a dopant or strain that makes it more polar can lower it here, and yet raise it at room temperature, by bringing the Curie point nearer. No such permittivity has a check against measurements. Of the checks against measurements that bear on such cells, r²SCAN+rVV10 passed 2 and missed 3, as the members' records say. It missed the check of changes with doping and alloying. A doped cell is one arrangement in one shape of cell, either of which can decide the sign of a change."}, {"for": ["Ca"], "about": "DFT in VASP at 0 K, in small ordered cells, from structures that the learned potential PET-MAD proposed. Each functional has its own relaxations. A ferroelectric cell's permittivity is that of one frozen domain. So a dopant or strain that makes it more polar can lower it here, and yet raise it at room temperature, by bringing the Curie point nearer. No such permittivity has a check against measurements. Of the checks against measurements that bear on such cells, r²SCAN+rVV10 passed 2 and missed 3, as the members' records say. It missed the check of changes with doping and alloying. A doped cell is one arrangement in one shape of cell, either of which can decide the sign of a change. Undoped CaTiO₃'s permittivity in r²SCAN+rVV10 is about 290 to 590 along its axes, against a measured 170 at room temperature (quoted by Železný and others)."}, {"for": ["Sr"], "about": "DFT in VASP at 0 K, in small ordered cells, from structures that the learned potential PET-MAD proposed. Each functional has its own relaxations. A ferroelectric cell's permittivity is that of one frozen domain. So a dopant or strain that makes it more polar can lower it here, and yet raise it at room temperature, by bringing the Curie point nearer. No such permittivity has a check against measurements. Of the checks against measurements that bear on such cells, r²SCAN+rVV10 passed 2 and missed 3, as the members' records say. It missed the check of changes with doping and alloying. A doped cell is one arrangement in one shape of cell, either of which can decide the sign of a change. Undoped SrTiO₃ is slightly ferroelectric here in r²SCAN+rVV10 and PBEsol, but not in the LDA, so a change that undoes this can raise its permittivity. The real crystal isn't polar even when cold, because of its ions' quantum motion, which is left out here."}], "members": [{"member": "Ba", "note": "As the cell repeats, its added Na atoms form endless rows of sites under 4 Å apart. By formal charges, its ions' shifts give a polarisation in µC/cm² of 24.7 in r²SCAN+rVV10, 23.4 in PBEsol and 18.3 in the LDA. Its own record lists a doubt.", "r²SCAN+rVV10": 7.9, "PBEsol": 6.2, "LDA": 6.1}, {"member": "Ca", "note": "By formal charges, its ions' shifts give a polarisation in µC/cm² of 13.8 in r²SCAN+rVV10, 15.3 in PBEsol and 11.7 in the LDA. Its own record lists a doubt.", "r²SCAN+rVV10": 10.2, "PBEsol": 10.6, "LDA": 9.4}, {"member": "Sr", "note": "As the cell repeats, its added Na atoms form endless rows of sites under 4 Å apart. By formal charges, its ions' shifts give a polarisation in µC/cm² of 9.9 in r²SCAN+rVV10, 12.4 in PBEsol and 7.5 in the LDA. In the LDA a direction is too flat to resolve, so the value may be as low as 0. Its own record lists a doubt.", "r²SCAN+rVV10": 4.1, "PBEsol": 3.9, "LDA": 0.3}], "agreement": {"margin": 0.3, "all methods": {"on_each_member's_sign": {"agree": 2, "disagree": 0, "too_close_to_tell": 1}, "on_each_pair's_order": {"agree": 3, "disagree": 0}}, "PBEsol against r²SCAN+rVV10": {"on_each_member's_sign": {"agree": 3, "disagree": 0}, "on_each_pair's_order": {"agree": 3, "disagree": 0}, "mean_difference": -0.5, "mean_absolute_difference_as_percent_of_the_mean_size": 10.4, "mean_absolute_difference_in_changes_between_members_as_percent_of_their_mean_size": 34.4}, "LDA against r²SCAN+rVV10": {"on_each_member's_sign": {"agree": 2, "disagree": 0, "too_close_to_tell": 1}, "on_each_pair's_order": {"agree": 3, "disagree": 0}, "mean_difference": -2.13, "mean_absolute_difference_as_percent_of_the_mean_size": 28.8, "mean_absolute_difference_in_changes_between_members_as_percent_of_their_mean_size": 49.2}}}, {"quantity": "the permittivity between fields of ±1 MV/cm along the most polarisable axis", "methods_and_checks": ["DFT in VASP at 0 K, in small ordered cells, from structures that the learned potential PET-MAD proposed. Each functional has its own relaxations. Of the checks against measurements that bear on such cells, r²SCAN+rVV10 passed none and missed 1, as the members' records say. A doped cell is one arrangement in one shape of cell, either of which can decide the sign of a change."], "members": [{"member": "Ba", "note": "As the cell repeats, its added Na atoms form endless rows of sites under 4 Å apart. Its own record lists a doubt.", "r²SCAN+rVV10": 149.0, "PBEsol": 159.0, "LDA": 166.0}, {"member": "Ca", "note": "The field switches it in every functional. Its own record lists a doubt.", "r²SCAN+rVV10": 154.0, "PBEsol": 169.0, "LDA": 128.0}, {"member": "Sr", "note": "As the cell repeats, its added Na atoms form endless rows of sites under 4 Å apart. The field switches it in r²SCAN+rVV10 and PBEsol. Its own record lists a doubt.", "r²SCAN+rVV10": 186.0, "PBEsol": 196.0, "LDA": 176.0}], "agreement": {"margin": 5.3, "all methods": {"on_each_member's_sign": {"agree": 3, "disagree": 0}, "on_each_pair's_order": {"agree": 2, "disagree": 1}}, "PBEsol against r²SCAN+rVV10": {"on_each_member's_sign": {"agree": 3, "disagree": 0}, "on_each_pair's_order": {"agree": 2, "disagree": 0, "too_close_to_tell": 1}, "mean_difference": 11.7, "mean_absolute_difference_as_percent_of_the_mean_size": 7.2, "mean_absolute_difference_in_changes_between_members_as_percent_of_their_mean_size": 13.5}, "LDA against r²SCAN+rVV10": {"on_each_member's_sign": {"agree": 3, "disagree": 0}, "on_each_pair's_order": {"agree": 2, "disagree": 0, "too_close_to_tell": 1}, "mean_difference": -6.33, "mean_absolute_difference_as_percent_of_the_mean_size": 10.8, "mean_absolute_difference_in_changes_between_members_as_percent_of_their_mean_size": 116.2}}}, {"quantity": "the gap, in eV", "methods_and_checks": ["DFT in VASP at 0 K, in small ordered cells, from structures that the learned potential PET-MAD proposed. Each functional has its own relaxations, but for the hybrids and any G₀W₀, which are on the r²SCAN+rVV10 structures. Of the checks against measurements that bear on such cells, HSE06 passed 1 and missed none, as the members' records say. A doped cell is one arrangement in one shape of cell, either of which can decide the sign of a change."], "members": [{"member": "Ba", "note": "As the cell repeats, its added Na atoms form endless rows of sites under 4 Å apart. Its own record lists a doubt.", "r²SCAN+rVV10": 2.41, "PBEsol": 2.08, "LDA": 1.99, "HSE06": 3.55, "dielectric-dependent hybrid": 3.62}, {"member": "Ca", "note": "Its own record lists a doubt.", "r²SCAN+rVV10": 2.76, "PBEsol": 2.36, "LDA": 2.37, "HSE06": 3.93, "dielectric-dependent hybrid": 3.96}, {"member": "Sr", "note": "As the cell repeats, its added Na atoms form endless rows of sites under 4 Å apart. Its own record lists a doubt.", "r²SCAN+rVV10": 2.33, "PBEsol": 1.95, "LDA": 1.92, "HSE06": 3.47, "dielectric-dependent hybrid": 3.46}], "agreement": {"margin": 0.02, "all methods": {"on_each_member's_sign": {"agree": 3, "disagree": 0}, "on_each_pair's_order": {"agree": 3, "disagree": 0}}, "PBEsol against r²SCAN+rVV10": {"on_each_member's_sign": {"agree": 3, "disagree": 0}, "on_each_pair's_order": {"agree": 3, "disagree": 0}, "mean_difference": -0.37, "mean_absolute_difference_as_percent_of_the_mean_size": 14.8, "mean_absolute_difference_in_changes_between_members_as_percent_of_their_mean_size": 16.3}, "LDA against r²SCAN+rVV10": {"on_each_member's_sign": {"agree": 3, "disagree": 0}, "on_each_pair's_order": {"agree": 3, "disagree": 0}, "mean_difference": -0.407, "mean_absolute_difference_as_percent_of_the_mean_size": 16.3, "mean_absolute_difference_in_changes_between_members_as_percent_of_their_mean_size": 7.0}, "HSE06 against r²SCAN+rVV10": {"on_each_member's_sign": {"agree": 3, "disagree": 0}, "on_each_pair's_order": {"agree": 3, "disagree": 0}, "mean_difference": 1.15, "mean_absolute_difference_as_percent_of_the_mean_size": 46.0, "mean_absolute_difference_in_changes_between_members_as_percent_of_their_mean_size": 7.0}, "dielectric-dependent hybrid against r²SCAN+rVV10": {"on_each_member's_sign": {"agree": 3, "disagree": 0}, "on_each_pair's_order": {"agree": 3, "disagree": 0}, "mean_difference": 1.18, "mean_absolute_difference_as_percent_of_the_mean_size": 47.2, "mean_absolute_difference_in_changes_between_members_as_percent_of_their_mean_size": 18.6}}}]}